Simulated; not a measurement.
{"property": "capture of carriers at a defect's level", "host": "hexagonal La₂O₃", "formula": "La2O3", "space_group": "P-3m1", "defect": "Sc on a site of La", "symbol": "Sc_La", "level": "(+1/0)", "series": ["Capture at the levels of Sc_La in hexagonal La₂O₃", "Capture at the (+1/0) level of Sc_La in hexagonal La₂O₃, alone and with a neighbouring defect", "Capture at the (+1/0) level of defects on a site of La in hexagonal La₂O₃", "Capture at the (+1/0) level of Sc on a cation's site, in several hosts"], "method": "Every value is calculated by DFT, and not measured, in our plane-wave PAW DFT code. Each is under its method's name: the screened hybrid HSE06; DD-r²SCAN, which is r²SCAN with a share of 1/ε∞ = 0.225 of unscreened exact exchange; the middle-range hybrid HISS; or plain r²SCAN, whose gap is too narrow. The cell has 120 sites, on r²SCAN's lattice, with one mean-value k-point and smooth cutoffs centred on 510 eV (HSE06 and HISS) and 540 eV (DD-r²SCAN and r²SCAN). Each charge's start came from a search of many sites, shapes and spins in r²SCAN and HSE06. HSE06 relaxed those starts. To find two states that a downhill path joins, one charge's structure is then given the other charge and relaxed. Each method relaxed both states at those spins, and followed each along the line through the minima, with closed shells kept unpolarised. Lower electronic states were searched for at both minima's structures, and not at the other points. The points take a looser SCF tolerance than the default, which moved a test's energy by under 0.2 meV. Where the carrier leaves its orbital on the defect, the difference of the two curves is extended as a straight line. Levels have Kumagai and Oba's correction (Phys. Rev. B 89, 195205), and count from that method's own band edges. The ions beyond the cell are added, as a second vibration that a point charge displaces, to the relaxation energies, Huang–Rhys factors, light, barriers and cross-sections. Cross-sections follow Alkauskas, Yan and Van de Walle (Phys. Rev. B 90, 075202), on each method's anharmonic curves. All take HSE06's electron–phonon coupling with the bands within 26 meV of the edge, uncorrected for the cell's charge, and a point charge's Sommerfeld factor at HSE06's harmonic mean mass. That analysis is by our own code. There is no spin–orbit coupling, dispersion term, vibrational entropy or narrowing of the gap by vibrations.", "lab_check": {"result": "This kind missed most of the marks that were set before it was compared with measurements. Only its levels passed. The figures are HSE06's, mostly for Si, Ge and GaN, and no gate oxide or silicon nitride was checked.", "levels": "Passed in HSE06 and DD-r²SCAN, and missed in the other two. 55 of 57 were found, and missed by 0.13 eV on average (10% of the gap), and by up to 0.67. DD-r²SCAN's missed by 0.13, HISS's by 0.18 and r²SCAN's by 0.28. Differences within a host missed by 0.14 eV, which is 90% of their mean size, though those over 0.2 eV had the right sign in 93% of pairs. The only three in oxides (Ga₂O₃ and ZnO) were all about 0.4 eV too shallow (34 to 71% of their depth). HSE06's gaps of GaN and AlN are 8% too narrow, and the other hybrids' 5 to 16% too wide. Oxides' gaps may be further off.", "relaxation_energies": "Missed. 20 were too large by 0.17 eV on average (53% of the measured mean), as an offset and not a factor, and the other hybrids' were larger still. In GaN about 0.07 eV of that comes from how the measured ones are defined. Changes within a host were good to 28%, and those over 0.1 eV had the right sign in 96% of pairs. Ten phonon energies were 37% too low, largely as they leave out the ions beyond the cell.", "light": "Missed. All 16 energies were too low, by 0.45 eV on average (17%; DD-r²SCAN's missed by 12% and HISS's by 11%) and by up to 1.3 in ZnO, though changes over 0.2 eV within a host all had the right sign. Ten widths in GaN were within 11% on average, but their order was unreliable.", "cross_sections": "Missed badly. 30 of 44 got a value. The 16 that release under three times their relaxation energy were off by a median factor of 10, and by up to 10⁵. The other 14 were off by a median factor of about 6,000, and by up to 10¹⁰ or more, nearly all too low, as were all 7 at attractive centres.", "barriers": "Missed. The cross-sections' own had a value for only 11, which missed by 0.02 eV on average, or as much as their size. Of the 16 classical barriers on the curves, 8 were under 0.1 eV, and the rest were 0.12 to 2.3 eV. So a high barrier or a small cross-section here doesn't show that the real capture is slow."}, "known_error": "A random sample, of 69 levels of 25 defects, was repeated in HSE06 in a cell about twice as large, at one k-point. In gaps over 2 eV the levels moved by 0.3% of the gap on average, the relaxation energies by 1.5% of their mean and the barriers by 5% of theirs. In narrower gaps those were 1.3%, 7% and 27%, the last mostly in a few cases. Cross-sections typically moved under twofold, but at worst by over 10⁵ (in Ge). By the later, fuller set of those repeats, about one in nine distances between the minima, and one in seven Huang–Rhys factors, moved by 10% or more. Searching 26 crossings in all coordinates changed their barriers by about 20% of their mean, and lowered 5 by over 0.1 eV. In a small cell, VASP's HSE06 repeated 172 sums of the two relaxation energies to 0.3% of their mean in the wider gaps, and to 0.5% in the narrower. In one more it ended in another electronic state, and was 55% higher. A barrier that rests on an extended curve is rough. Searching 47 defects again, with three times the random moves, found a state that was over 0.1 eV lower at 5 of their 154 stable charges (3%), all in oxides.", "definitions": "Q is the mass-weighted distance along the straight line from the higher charge's minimum (x = 0) to the lower's (x = 1). A charge's relaxation energy is its energy at the other's structure above its own minimum. Its phonon energy is from the cell's curvature along Q about that minimum, and its Huang–Rhys factor counts the phonons in its relaxation. A barrier on the curves is the least classical energy at which the two states meet, with the carrier at its band's edge. Tunnelling or a crossing off the line can make a real activation energy far lower, and a repulsive centre's field adds to it. Marcus's is (released − λ)²/4λ, for the mean relaxation energy λ, where the two are within twofold. A capture is inverted if it releases more than the final charge's relaxation energy. Light's energies are vertical ones, between the level and that band's edge. They're given where they lie in the gap and both charges keep the carrier on the defect, and don't show that it glows. A width is at half height, for a Gaussian. It takes one vibration along the line for all those in the cell, and so is narrower than they would give wherever soft and stiff ones both take part. A cross-section is for direct capture by many phonons alone, into one final structure, and is the coefficient over √(3kT/m), with the density-of-states mass. It leaves out capture through excited or hydrogen-like states, other vibrations, Auger capture and light, so a real one can be far larger. The carrier is taken to be in its band, though many oxides trap holes by themselves. A host's atom between the sites, with an empty site beside it, has sometimes just swung aside by about 1 Å, with its bonds whole. A small v is a vacancy.", "notes_with_values_in_HSE06_unless_they_name_another_method": ["In this host HSE06 traps a hole with no defect, about 0.29 eV from its band's edge. So a defect binds one only by as much as its level is deeper than that.", "Some of these results are doubtful; see the notes after them."], "band_gap_eV": {"HSE06": 5.24, "DD-r²SCAN": 6.03, "HISS": 5.89, "r²SCAN": 4.23}, "level_above_valence_band_eV": {"HSE06": 0.58, "DD-r²SCAN": 1.1, "HISS": 1.12, "r²SCAN": -0.04}, "distance_between_the_minima_u½Å": {"HSE06": 3.44, "DD-r²SCAN": 3.41, "HISS": 3.49, "r²SCAN": 2.29}, "longest_move_of_an_atom_Å": {"HSE06": 0.16, "DD-r²SCAN": 0.14, "HISS": 0.15, "r²SCAN": 0.1}, "part_of_each_relaxation_energy_from_ions_beyond_the_cell_eV": 0.31, "states": [{"charge": 1, "net_spin_μB": 1, "structure_in_HSE06": "One Sc lies 0.52 Å from a 7-fold site of La, with 4 O at 1.98 to 2.02 Å.", "relaxation_is_a_rough_one_from_an_extended_curve_in": "HSE06 and r²SCAN", "relaxation_energy_eV": {"HSE06": 0.93, "DD-r²SCAN": 1.02, "HISS": 1.1, "r²SCAN": 0.52}, "phonon_energy_meV": {"HSE06": 22, "DD-r²SCAN": 23, "HISS": 24, "r²SCAN": 14}, "Huang_Rhys_factor": {"HSE06": 33.0, "DD-r²SCAN": 35.0, "HISS": 39.0, "r²SCAN": 20.0}}, {"charge": 0, "net_spin_μB": 0, "structure_in_HSE06": "One Sc lies 0.53 Å from a 7-fold site of La, with 4 O at 2.00 to 2.02 Å.", "relaxation_energy_eV": {"HSE06": 1.1, "DD-r²SCAN": 1.14, "HISS": 1.19, "r²SCAN": 0.69}, "phonon_energy_meV": {"HSE06": 24, "DD-r²SCAN": 25, "HISS": 25, "r²SCAN": 25}, "Huang_Rhys_factor": {"HSE06": 37.0, "DD-r²SCAN": 38.0, "HISS": 40.0, "r²SCAN": 20.0}}], "electron_capture": {"reaction": "Sc_La(+1) + e⁻ → Sc_La(0)", "centre": "attractive", "energy_released_eV": {"HSE06": 4.66, "DD-r²SCAN": 4.93, "HISS": 4.78, "r²SCAN": 4.26}, "barrier_rests_on_an_extended_curve_in": "r²SCAN", "barrier_on_the_curves_eV": {"HSE06": "over 2.5", "DD-r²SCAN": "over 2.5", "HISS": "over 2.5", "r²SCAN": "over 2.5"}, "Marcus's_barrier_eV": {"HSE06": "over 2.5", "DD-r²SCAN": "over 2.5", "HISS": "over 2.5", "r²SCAN": "over 2.5"}, "emitted_light_eV": {"HSE06": 3.56, "DD-r²SCAN": 3.79, "HISS": 3.58, "r²SCAN": 3.58}, "its_width_at_0_K_eV": {"HSE06": 0.46, "DD-r²SCAN": 0.47, "HISS": 0.48, "r²SCAN": 0.44}, "absorbed_light_that_frees_the_carrier_eV": {"DD-r²SCAN": 5.95, "HISS": 5.88}, "doubts_on_the_cross_section": "In HSE06 the capture releases over three times its relaxation energy, where one vibration gives far too little, and other routes usually take over. An attractive centre often captures much faster through its hydrogen-like states.", "direct_multiphonon_cross_section_at_300_K_cm²": {"HSE06": "under 1e-24", "DD-r²SCAN": "under 1e-24", "HISS": "under 1e-24", "r²SCAN": "under 1e-24"}, "in_HSE06": {"coupling_eV_per_u½Å": 0.0041, "coupling_taken_at": "Sc_La(+1)", "Sommerfeld_factor_at_300_K": 6.4}}, "hole_capture": {"reaction": "Sc_La(0) + h⁺ → Sc_La(+1)", "centre": "neutral", "energy_released_eV": {"HSE06": 0.58, "DD-r²SCAN": 1.1, "HISS": 1.12, "r²SCAN": -0.04}, "barrier_rests_on_an_extended_curve_in": "HSE06, DD-r²SCAN and r²SCAN", "barrier_on_the_curves_eV": {"HSE06": 0.04, "DD-r²SCAN": 0.0, "HISS": 0.0}, "Marcus's_barrier_eV": {"HSE06": 0.05, "DD-r²SCAN": 0.0, "HISS": 0.0, "r²SCAN": 0.17}, "emitted_light_eV": {"DD-r²SCAN": 0.08}, "absorbed_light_that_frees_the_carrier_eV": {"HSE06": 1.68, "DD-r²SCAN": 2.24, "HISS": 2.31, "r²SCAN": 0.65}, "direct_multiphonon_cross_section_at_300_K_cm²": {"HSE06": 1.6e-15, "DD-r²SCAN": 7.4e-15, "HISS": 7.3e-15, "r²SCAN": 6.9e-18}, "its_range_among_the_hybrids_in_decades": 0.7, "in_HSE06": {"coupling_eV_per_u½Å": 0.012, "coupling_taken_at": "Sc_La(+1)", "Sommerfeld_factor_at_300_K": 1.0, "coefficient_at_300_K_cm³_per_s": 1.3e-08, "cross_section_cm²": {"150 K": 1.7e-15, "450 K": 1.6e-15}, "its_activation_energy_near_300_K_eV": 0.0}}, "agreement_between_methods": {"the_level_lies": {"in the gap's lower half": "HSE06, DD-r²SCAN and HISS", "outside the gap": "r²SCAN"}, "the_lower_barrier_on_the_curves_is": {"the hole's": "HSE06, DD-r²SCAN, HISS and r²SCAN"}, "the_electron's_capture_is": {"inverted": "HSE06, DD-r²SCAN, HISS and r²SCAN"}, "the_hole's_capture_is": {"not inverted": "HSE06 and r²SCAN", "inverted": "DD-r²SCAN and HISS"}, "range_of_λ_among_the_hybrids_as_percent_of_its_mean": 12}, "atoms_in_HSE06": {"orbital_that_takes_the_carrier": "By Löwdin's projections at x = 0.5 and one k-point, which can make like atoms differ, it has 70% on O5 (mostly p), and 6% on the half of the atoms that is furthest from the defect.", "bonds_and_near_distances_that_change_most_Å_from_+1_to_0": ["La8–O5 2.733 → 2.481", "O5–La5 2.774 → 2.641", "O5–La4 2.773 → 2.641", "La8–O9 2.306 → 2.415", "La6–O6 2.668 → 2.758", "La7–O7 2.669 → 2.758"], "columns": "atom | place at x = 0, in Å from the defect's middle | move to x = 1, in Å | moments at x = 0 and 1, in μB | Bader charges likewise", "nearest_atoms": ["Sc1 | 0.00 0.00 0.00 | 0.00 0.03 0.00 | 0.00 0.00 | 2.07 2.07", "O1 | 0.00 0.02 -1.99 | 0.00 0.01 -0.01 | 0.00 0.00 | -1.38 -1.39", "O2 | -1.70 1.07 -0.02 | -0.05 -0.04 -0.08 | 0.04 0.00 | -1.40 -1.42", "O3 | 1.70 1.07 -0.02 | 0.05 -0.04 -0.08 | 0.04 0.00 | -1.40 -1.42", "O4 | 0.00 -2.01 -0.10 | 0.00 0.02 -0.01 | 0.00 0.00 | -1.42 -1.42", "O5 | 0.00 2.36 2.09 | 0.00 0.16 0.03 | 0.81 0.00 | -0.90 -1.46", "O6 | 2.18 -1.20 2.15 | -0.01 -0.02 -0.03 | 0.00 0.00 | -1.46 -1.46", "O7 | -2.18 -1.20 2.15 | 0.01 -0.02 -0.03 | 0.00 0.00 | -1.46 -1.46", "La1 | 0.00 -2.27 -2.64 | 0.00 0.00 0.01 | 0.00 0.00 | 2.14 2.14", "La2 | 1.98 1.18 -2.63 | 0.01 -0.02 0.00 | 0.00 0.00 | 2.14 2.14", "La3 | -1.98 1.18 -2.63 | -0.01 -0.02 0.00 | 0.00 0.00 | 2.14 2.14", "La4 | 2.00 3.45 0.50 | -0.08 -0.05 0.03 | 0.00 0.00 | 2.15 2.15", "La5 | -2.00 3.45 0.50 | 0.08 -0.05 0.03 | 0.00 0.00 | 2.15 2.15", "La6 | 2.01 1.07 3.53 | -0.06 0.08 -0.02 | 0.00 0.00 | 2.15 2.15", "La7 | -2.02 1.07 3.54 | 0.06 0.08 -0.02 | 0.00 0.00 | 2.15 2.15", "O8 | 1.92 3.38 4.15 | 0.07 0.03 0.07 | 0.02 0.00 | -1.39 -1.40", "La8 | 0.00 4.66 3.57 | 0.00 -0.11 -0.02 | 0.03 0.00 | 2.13 2.13", "O9 | 0.00 6.88 4.18 | 0.00 0.00 0.00 | 0.01 0.00 | -1.39 -1.40"]}, "curves_in_HSE06": {"columns": "x | Q in u½Å | the cell's energy in eV above its own minimum, of Sc_La(+1) | of Sc_La(0). Brackets mark a point that the curve leaves out, as one charge's electrons are changing their state there or before it, and a dash one that wasn't obtained.", "points": ["-1.91 | -6.57 | 2.602 | 6.187", "-1.41 | -4.83 | 1.402 | 4.307", "-0.93 | -3.18 | 0.603 | 2.811", "-0.46 | -1.57 | 0.146 | 1.643", "0.00 | 0.00 | 0.000 | 0.792", "0.25 | 0.86 | 0.042 | 0.452", "0.50 | 1.72 | 0.165 | 0.204", "0.75 | 2.58 | 0.354 | 0.052", "1.00 | 3.44 | (0.549) | 0.000", "1.41 | 4.86 | (0.708) | 0.148", "1.83 | 6.28 | – | 0.613", "2.23 | 7.68 | – | 1.416", "2.65 | 9.10 | – | 2.620"]}, "repeats": {"HSE06_in_70_sites_at_one_k_point": {"note": "A relaxation energy is a rough one, from an extended curve.", "level_above_valence_band_eV": 0.58, "distance_u½Å": 3.22, "relaxation_energies_eV": [0.95, 1.11], "barriers_eV": {"electron": "over 2.5", "hole": 0.04}}}, "host_crystal": {"primitive_cell_Å": ["3.9352 0.0000 0.0000", "-1.9676 3.4080 0.0000", "0.0000 0.0000 6.1270"], "supercell_matrix": [[2, 4, 0], [2, -2, 0], [-1, -2, -2]], "nearest_image_Å": 13.6, "means_over_directions_in_r²SCAN": {"optical_permittivity": 4.45, "static_permittivity": 26.2, "mean_longitudinal_optical_phonon_meV": 64}, "masses_of_one_band_and_valley_in_HSE06": {"electron": {"density_of_states": 1.0, "harmonic_mean": 1.0}, "hole": {"density_of_states": 2.3, "harmonic_mean": 1.9}}}, "notes_on_the_results": {"notes_with_values_in_HSE06_unless_they_name_another_method": ["In r²SCAN the level lies outside the gap, so one of the two charges would give up its carrier to a band.", "With no defect, this host traps two holes in HSE06 as an O–O bond, and this level is little deeper than that, if at all. "]}, "run_times": ["HSE06 relaxation and search for lower electronic states in our DFT code, 3 runs (120 atoms): 22 to 52 s each on one H100.", "HSE06 in our DFT code: both charges' relaxations, the points of both curves, and the searches for lower electronic states, 2 runs (70 to 120 atoms): 120 to 203 s each on one H100.", "HSE06 relaxation of the perfect supercell, and band edges in the primitive cell, in our DFT code, 2 runs (70 to 120 atoms): 16 to 19 s each on one H200.", "HSE06 electron–phonon couplings with the band edges in our DFT code (120 atoms): 208 s on one H100.", "DD-r²SCAN in our DFT code: both charges' relaxations, the points of both curves, and the searches for lower electronic states (120 atoms): 250 s on one H100.", "DD-r²SCAN relaxation of the perfect supercell, and band edges in the primitive cell, in our DFT code (120 atoms): 19 s on one H200.", "HISS in our DFT code: both charges' relaxations, the points of both curves, and the searches for lower electronic states (120 atoms): 238 s on one H100.", "HISS relaxation of the perfect supercell, and band edges in the primitive cell, in our DFT code (120 atoms): 31 s on one H200.", "r²SCAN in our DFT code: both charges' relaxations, the points of both curves, and the searches for lower electronic states (120 atoms): 1,182 s on 32 vCPUs (AMD EPYC).", "r²SCAN relaxation of the perfect supercell, and band edges in the primitive cell, in our DFT code (120 atoms): 18 s on 32 vCPUs (AMD EPYC)."]}